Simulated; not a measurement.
{"material": "amorphous Hf₇₁Si₂₉ oxynitride with 43% N", "nominal_atomic_percent": {"Hf": 26.83, "N": 26.75, "O": 35.46, "Si": 10.96}, "how_its_cells_were_made": "The learned potential PET-MAD-S 1.6 cooled 6 melts of about 100 atoms (starting temperature 4200 to 4500 K) at 92 to 99 K/ps, with its pressure corrected to DFT's, to 45% of their starting temperature, and then to 300 K in a few ps. VASP, in r²SCAN+rVV10 without spin, then relaxed each glass's atoms and volume at 0 K. Springs kept the hot anions from pairing. So fast a quench leaves more disorder than a real glass has, and the composition may really crystallise or unmix.", "cell": "Number 3 of 6. One cell's values scatter about the glass's.", "atoms_in_the_cell": {"Hf": 26, "N": 26, "O": 35, "Si": 11}, "structure": {"method": "A learned potential's quench, last relaxed in r²SCAN+rVV10 by our DFT code.", "cubic_cell_side_angstrom": 10.727, "positions_angstrom": {"Hf": [[0.78, 0.61, 2.3], [7.35, 4.33, 10.71], [1.89, 0.91, 9.0], [10.53, 8.88, 7.58], [0.6, 3.08, 10.69], [0.68, 9.09, 0.06], [8.96, 5.11, 8.14], [3.93, 4.12, 0.13], [3.68, 1.64, 2.72], [9.28, 7.98, 2.34], [0.53, 4.09, 3.14], [5.91, 2.44, 8.35], [3.74, 9.29, 3.77], [5.14, 6.38, 9.01], [1.21, 0.56, 5.62], [3.91, 9.26, 0.62], [8.54, 7.9, 9.95], [6.11, 4.82, 6.17], [8.96, 10.25, 4.79], [8.34, 5.14, 3.75], [6.09, 1.87, 4.57], [2.7, 6.57, 2.07], [5.99, 6.52, 1.88], [5.23, 8.64, 6.77], [2.09, 6.16, 7.75], [8.8, 0.73, 9.52]], "N": [[1.45, 2.25, 6.99], [3.56, 7.76, 7.62], [7.29, 6.88, 3.59], [5.38, 0.07, 0.14], [9.7, 4.49, 10.59], [4.41, 7.95, 2.15], [9.99, 9.66, 9.36], [10.48, 2.01, 9.04], [7.2, 3.67, 4.68], [9.15, 7.34, 7.93], [6.26, 7.02, 7.33], [2.02, 9.59, 4.83], [7.81, 8.65, 5.82], [10.05, 5.8, 2.56], [10.47, 9.63, 1.81], [5.61, 5.54, 0.06], [10.19, 7.34, 0.37], [2.31, 3.2, 9.47], [5.62, 2.86, 10.52], [1.73, 10.16, 7.44], [7.96, 1.24, 5.02], [4.24, 5.16, 2.19], [8.13, 5.6, 6.21], [9.84, 3.61, 4.36], [5.33, 8.61, 4.77], [2.66, 9.83, 9.78]], "O": [[1.25, 7.85, 8.79], [10.29, 8.31, 4.26], [5.36, 4.54, 8.1], [7.67, 3.66, 8.73], [10.13, 10.48, 6.44], [2.25, 7.9, 0.7], [7.39, 4.77, 1.97], [1.3, 5.12, 1.03], [5.82, 1.69, 2.29], [4.57, 0.41, 4.2], [0.22, 4.6, 7.84], [2.29, 4.79, 3.85], [5.24, 8.36, 9.95], [7.74, 6.06, 9.57], [2.92, 4.53, 7.0], [7.82, 1.5, 0.4], [1.02, 7.36, 6.23], [2.95, 10.48, 2.06], [4.73, 5.47, 4.91], [2.92, 2.81, 1.34], [7.61, 7.72, 1.06], [2.12, 7.42, 3.72], [5.69, 2.7, 6.37], [5.4, 10.17, 8.05], [7.8, 9.38, 3.32], [3.84, 1.89, 8.03], [7.51, 9.65, 9.64], [9.31, 2.91, 6.77], [0.14, 2.54, 1.9], [1.04, 0.82, 0.21], [4.35, 3.08, 4.01], [10.51, 0.55, 4.08], [3.23, 5.75, 9.46], [1.98, 1.6, 3.81], [7.4, 1.13, 8.29]], "Si": [[1.11, 8.15, 4.78], [6.18, 1.48, 0.7], [8.65, 2.79, 5.22], [6.94, 8.34, 4.34], [7.9, 7.23, 6.75], [0.0, 2.92, 7.6], [10.41, 5.71, 0.84], [5.91, 9.85, 9.56], [3.92, 4.63, 3.79], [2.52, 8.94, 8.34], [2.75, 3.12, 7.79]]}}, "density": {"method": "The volume that VASP's r²SCAN+rVV10 gave after the learned potential's quench.", "known_error": "It was 4% from the measured density (root mean square) in 45 oxide glasses and dense films.", "g_per_cm3": 7.9}, "thermal_conductivity": {"method": "Calculated by the harmonic theory of Allen and Feldman, in r²SCAN+rVV10 without spin, by our plane-wave PAW DFT code. That relaxed the cell's atoms again at its volume, to 0.003 eV/Å, and found its force constants by perturbation theory, at 500 eV and Γ. They were interpolated to 4×4×4 wavevectors, with the long-ranged forces of the Born charges. A mode's diffusivity sums its couplings to the others by the heat flux, and we gave that sum's delta function a Gaussian's standard deviation of 1.3 meV, which is four spacings of the lower half of the modes. The modes have Bose–Einstein statistics, and the structure is frozen at every temperature. Anharmonicity, the long free paths of sound waves, any electrons' heat and a film's interfaces are left out.", "known_error": "It usually reads low, and it failed its check on films. For about 55 bulk oxide glasses at room temperature, it gave a median 0.8 of the measured value, and 0.65 to 1.1 for eight in ten. About a quarter of those were measured as diffusivities, which we multiplied by our own heat capacities. For 19 oxide and nitride films the median was 0.8 too, but that range was 0.5 to 1.6, and it predicted the changes between one laboratory's films no better than assuming none. In–Zn and In–Ga–Zn oxides read 0.45 to 0.75, and no oxide of Hf or Zr could be checked. Other temperatures are nearly unchecked, and the cold values can be much lower still, as Si₃N₄'s was at 100 K.", "at_300_k_w_per_m_k": 0.654, "along_x_y_and_z_at_300_k_w_per_m_k": [0.641, 0.668, 0.652], "by_temperature_w_per_m_k": {"100 K": 0.319, "150 K": 0.436, "200 K": 0.528, "250 K": 0.6, "300 K": 0.654, "400 K": 0.726, "500 K": 0.769, "600 K": 0.796}}, "dielectric_response": {"method": "Perturbation theory in r²SCAN+rVV10 by our DFT code, on a shifted 2×2×2 mesh, with the ions' part from the harmonic modes at Γ. One soft mode can dominate that part in a cell.", "known_error": "These weren't themselves checked against measurements. In 356 oxide cells both constants were a median 2% above those of a method in VASP, whose static constant erred by about 25% against measured oxides. That one was 1.6 to 1.8 times too high for five of nine films with much La or Zr, and only 0.4 to 0.6 of the four highest measured constants, those of Nb₂O₅, SrTa₂O₆, LaLuO₃ and a bismuth borate.", "electronic_dielectric_constant": 4.83, "static_dielectric_constant": 18.2, "mean_born_charges_e": {"Hf": 4.8, "N": -2.91, "O": -2.45, "Si": 3.35}}, "run_times": ["r²SCAN+rVV10 relaxation, perturbation theory with a field and Allen–Feldman sums in our DFT code (98 atoms): 738 s on 16 vCPUs (AMD EPYC)."]}